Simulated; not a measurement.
{"formula": "Na2Pd3O4", "space_group": "Immm", "property": "band gap under pressure", "method": {"name": "r²SCAN, from cells of slightly less and more volume with the shape and atoms relaxed, at 0 K", "program": "dft", "known_error": "In our tests of r²SCAN on nine mostly stiff crystals without moments, the gap's dE/d ln V was on average 1.0 eV from the measured one and its dE/dP 7 meV per GPa, though a soft crystal's error per GPa can be many times that."}, "caution": "The crystal's structure or ground state is in some doubt; see the notes after the results.", "structure": {"cell": {"a": 3.056, "b": 5.467, "c": 13.136}, "sites": [["Na", "4i", 0, 0, 0.2018], ["Pd", "2b", 0, 0.5, 0.5], ["Pd", "4j", 0.5, 0, 0.3932], ["O", "8l", 0, 0.2464, 0.3842]], "relaxed_in": "r²SCAN", "starting_structure": "a calculated one from the Materials Project"}, "values": {"gap_slope_with_pressure_meV_per_GPa": 17.8, "gap_slope_with_log_volume_eV": -1.74, "least_direct_gap_slope_with_log_volume_eV": -1.77, "hydrostatic_bulk_modulus_GPa": 97.8}, "ground_state": {"method": "r²SCAN", "program": "dft", "energy_above_hull_meV_per_atom": 0, "band_gap_eV": 0.58, "magnetic_order": "none"}, "notes_on_the_results": {"notes": ["With 2% less and more volume (steps of 0.02 in ln V), and the shape and atoms relaxed, the pressure changes by +2.10 and −1.82 GPa, which is a bulk modulus of 97.8 GPa. Each 1% of volume changes a by 0.16%, b by 0.18% and c by 0.66%.", "The r²SCAN gap changes by +36 meV when squeezed and by −34 meV when stretched, so dE/d ln V is −1.74 eV and dE/dP is 17.8 meV per GPa.", "The least direct gap changes by +37 meV when squeezed and by −34 meV when stretched, so its dE/d ln V is −1.77 eV and its dE/dP is 18.1 meV per GPa.", "The remaining notes are on the crystal's structure and ground state.", "In our tests on compounds of Rh, Ir, Pd, Pt or Au with oxygen or a halogen, so narrow a gap in r²SCAN was typically 45 to 65% narrower than HSE06's, which may itself be too wide."]}, "run_times": {"this_property": ["r²SCAN relaxation in a fixed cell, 6 runs (9 atoms, 432 k-points): from 6 s (1 step) to 13 s (4 steps) on 16 vCPUs (AMD EPYC), summing to 53 s.", "r²SCAN single point with band energies, 3 runs (9 atoms, 200 k-points, bands at 61 k-points): 12 to 16 s each on 4 vCPUs (AMD EPYC), summing to 40 s.", "Together these used 17 vCPU-minutes."]}}